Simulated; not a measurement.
{"formula": "NaLiP2O6", "space_group": "C2/c", "property": "orbital make-up of the electronic states", "method": {"name": "r²SCAN, with Löwdin's projections of the states", "program": "our DFT code", "known_error": "In our tests on 61 crystals, our DFT code and VASP agreed within 0.05 eV on a centre and 1 point on a share nine times in ten, but another choice of orbitals often changes a share by 10 to 60% of itself, and typically moves a centre by 0.1 eV, or by 0.3 for an early metal's d and 0.7 for a metal's p."}, "notes": ["Our DFT code projects the states on free atoms' orbitals, made orthogonal by Löwdin's method, and our own script averages over energy, so counts and shares are approximate.", "A shell's centre is the mean energy of the middle 80% of its filled states, over all its element's atoms, and its marks are the means around their 10% and 90% points. Its count includes its share of the bonds, so a formally empty shell has one too.", "What a shell has below the lowest energy that is counted, as in the 2s bands of N, O and F, is left out, so its count can be short.", "Energies are from the valence-band top, and states are counted down to −12 eV. A shell may have gaps between its marks, so its centre is a mean and needn't be a level. Weight in a distant band can pull a mark far out, and the centre too.", "The shares of the highest filled and the lowest empty state are means over any states that are degenerate with them. Those within 0.3 eV can differ, since a flatter band nearby can outweigh that state.", "The remaining notes are on the crystal's structure and ground state.", "The gap in r²SCAN is typically 20 to 30% too narrow, by our tests."], "caution": "Some of these results are doubtful; see the notes after them.", "structure": {"cell": {"a": 9.869, "b": 9.849, "c": 4.931, "beta": 107.35}, "sites": [["Na", "4e", 0, 0.1068, 0.25], ["Li", "4e", 0, 0.7737, 0.25], ["P", "8f", 0.2027, 0.4134, 0.2083], ["O", "8f", 0.1199, 0.2877, 0.1115], ["O", "8f", 0.1387, 0.0902, 0.6987], ["O", "8f", 0.1493, 0.4737, 0.4621]], "relaxed_in": "r²SCAN", "starting_structure": "a calculated one from the Alexandria database"}, "values": {"filled_shells": {"P 3p": {"electrons_per_atom": 1.2, "centre_eV": -5.32, "lower_mark_eV": -9.7, "upper_mark_eV": -1.7}, "O 2p": {"electrons_per_atom": 5.1, "centre_eV": -2.48, "lower_mark_eV": -6.6, "upper_mark_eV": -0.3}}, "shares_within_0.3_eV_of_the_valence_band_top_percent": {"O 2p": 97, "P 3p": 1, "the rest": 2}, "shares_within_0.3_eV_of_the_conduction_band_bottom_percent": {"O 2p": 4, "P 3p": 1, "the rest": 94}, "shares_of_the_highest_filled_state_percent": {"O 2p": 97, "P 3p": 1, "the rest": 2}, "shares_of_the_lowest_empty_state_percent": {"O 2p": 3, "P 3p": 1, "the rest": 97}}, "ground_state": {"method": "r²SCAN", "program": "our DFT code", "energy_above_hull_meV_per_atom": 15, "magnetic_order": "none"}, "notes_on_the_results": {"notes": ["The rest of the states lies in shells that aren't named, such as most elements' outer s, or in no orbital, as between the atoms. At the conduction-band bottom it is so large that the named shells are a poor description. Most metals' empty p shells aren't projected on, so their neighbours' counts and shares take in part of that weight."]}, "run_times": {"this_property": ["Our DFT code, r²SCAN single point with density of states (20 atoms, 96 k-points, 768-point k-mesh for the density of states): 47 s on 16 vCPUs (Intel Xeon)."]}}